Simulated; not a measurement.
{"formula": "Tl2TeO3", "space_group": "P2_1/c", "property": "point defect", "of": {"defect": "Tl on Te's site"}, "method": {"name": "r²SCAN+rVV10 supercell at one k-point, searched from several starting structures in PBEsol, relaxed in VASP, given its energies by single points in our DFT code, corrected for its size, and set against HSE06's band edges", "program": "VASP 6.6.1 for the supercells' structures, with our DFT code for their energies, our DFT code for the band edges and the permittivity, and pydefect 0.10.1 for the correction", "known_error": "This sort of defect wasn't checked systematically, but donors' levels deeper than 0.1 eV were 0.4 eV from measured ones on average, and anion vacancies' 0.6 eV; formation energies were 0.5 eV off for Schottky and Frenkel pairs, nearly all in halides, and a like calculation of neutral oxygen vacancies was 0.8 eV off. All those tests but the oxygen vacancies' had VASP's energies for the supercells, and not our DFT code's. The cells weren't relaxed again in our DFT code, which would usually change the energies only slightly."}, "notes": ["Charges from −1 to −3 were calculated, in a supercell of 48 atoms whose images lie 9.6 Å apart. There, at one mean-value k-point, away from Γ, VASP relaxed eight defect structures with PBEsol, and then, with r²SCAN+rVV10, the best at each charge that the defect held. A relaxation stops, often at its first step in the second functional, once it is predicted to gain under 4 meV more in the first or 8 meV in the second, and that gain is counted. One that runs out of steps may have up to 50 meV left. The size correction (after Kumagai and Oba) uses a static permittivity of 17 to 20 by axis.", "Only the nearest neighbours are listed, so longer bonds may be left out. In such a compound of Tl, HSE06's gap may be too wide as well as too narrow, and the levels' depths err with it. The edges' error also passes into the formation energies of charged states, and of those with a shallow or localised carrier.", "The remaining notes are on the crystal's structure and ground state.", "The gap in r²SCAN+rVV10 is typically 20 to 30% too narrow, by our tests."], "caution": "Some of these results are doubtful; see the notes after them.", "values": {"host_band_gap_eV": 3.1, "stable_charges": [-1, -3], "further_charges_may_be_stable": true, "transition_levels": [{"charges": "-1/-3", "above_valence_band_eV": 1.69, "below_conduction_band_eV": 1.41}], "formation_energy_with_fermi_level_at_valence_band_top_eV": {"-1": 3.8, "-3": 7.18}, "formation_energy_with_fermi_level_in_mid_gap_eV": 2.25, "growth_for_these_energies": {"favours_the_defect": "most", "chemical_potentials_from_elements_at_0_K_eV": {"Tl": -0.66, "Te": -1.14}, "in_equilibrium_with": ["solid Tl₆TeO₆ (structure by analogy)", "solid Tl₂TeO₄ from our own calculations"]}, "opposite_growth": {"chemical_potentials_from_elements_at_0_K_eV": {"Tl": -0.44, "Te": -0.14}, "in_equilibrium_with": ["solid Tl₂Te from the Materials Project", "solid Tl₂Te₂O₅ from the Materials Project"], "adds_to_formation_energy_eV": 0.79}}, "structure": {"cell": {"a": 8.877, "b": 4.824, "c": 11.693, "beta": 109.48}, "sites": [["Tl", "4e", 0.0044, 0.2348, 0.3854], ["Tl", "4e", 0.3079, 0.2305, 0.1884], ["Te", "4e", 0.3339, 0.7494, 0.4291], ["O", "4e", 0.1142, 0.7006, 0.3424], ["O", "4e", 0.3312, 0.1384, 0.4265], ["O", "4e", 0.4078, 0.6956, 0.2976]], "relaxed_in": "r²SCAN+rVV10", "starting_structure": "a calculated one from the Materials Cloud three-dimensional crystals database, as copied in the data set Massive Atomic Diversity"}, "ground_state": {"method": "r²SCAN+rVV10", "program": "our DFT code", "energy_above_hull_meV_per_atom": 0, "magnetic_order": "none"}, "notes_on_the_results": {"notes": ["Aligned by the mean electrostatic potential, HSE06's valence-band top lies 0.28 eV below r²SCAN+rVV10's, and its conduction-band bottom 0.22 eV above r²SCAN+rVV10's, whose gap is 2.60 eV with the supercell's settings. These values leave out spin–orbit coupling, which narrows the ground state's gap by 0.10 eV. Unless it is said below, a deep level stays put while those edges move, so its depth changes by that edge's shift.", "The formation energies and levels are from single points in our DFT code with r²SCAN+rVV10, at the same k-point, on the structures that VASP relaxed: the perfect cell's and the defect's at charges of −1, −2 and −3, and also as the trapped hole distorts it. The elements' energies are our DFT code's too, as the chemical potentials are. The structures, the spins, the orbitals that decide which states count, the band masses and the relaxation that follows a capture are VASP's. So are r²SCAN's own gap and band edges above.", "The level (−1/−3) takes more than one electron at once (negative U), and there the charge −2 lies 0.10 eV higher with its hole self-trapped (and its self-interaction taken out). It isn't known whether the defect can turn positive.", "At a charge of −3, it has 3 O at 2.34 to 2.61 Å, where Te had 3 O at 1.88 Å, and lies 0.4 Å off the site, and one O atom has moved 0.9 Å away from the defect's site. At a charge of −1, it has 4 O at 2.10 to 2.35 Å, where Te had 3 O at 1.88 Å.", "The following capture's numbers are only for information, and aren't settled, since one of its two states is never stable. At a charge of −2 the defect can capture an electron from the conduction-band bottom, which frees 1.51 eV. The atoms then move, by 6.3 amu^½ Å in mass-weighted distance, and give 0.74 eV to phonons, so the emission peaks at 0.77 eV. Of that relaxation, 0.28 eV is the correction for the cell's size, mostly for the ions' polarisation beyond it. The motion and its forces are only those within the cell. By the forces that set off that motion, the phonons' mean energy is 38 meV, and so the Huang–Rhys factor is 19. That makes the band 0.40 eV wide at half its height in the cold, and 0.50 eV at 300 K. The two states' parabolas cross 0.20 eV up, which is the classical barrier to capture without light. Any error in HSE06's gap passes into these energies. This capture is at the level (−2/−3), 1.59 eV above the valence-band top and 1.51 eV below the conduction-band bottom. That isn't among the levels above, since the state at a charge of −2 misses being stable by 0.10 eV where it comes nearest. In that state the hole traps itself. 34% of its orbital is on one Tl, with 43% in all on three O nearby. The Tl's 3 bonds to O, of 2.34 to 2.61 Å, shorten by between 0.14 and 0.22 Å. The Tl moves 0.28 Å relative to those neighbours.", "These further numbers aren't settled. With a calculated band mass of 2.9 free-electron masses, a hydrogen-like model would bind the hole at a charge of 0 by roughly 0.11 eV.", "No charge more positive than −1 was calculated. The defect may rearrange again to take more carriers, so which of those are stable isn't known.", "These numbers aren't settled, and are only for information. With the Fermi level at the valence-band top, the formation energy came out at 3.69 eV or less at a charge of 0. A bound isn't a run's energy, but that of the next charge with a weakly bound carrier added.", "With the Fermi level at the valence-band top, the formation energy is 5.60 eV at a charge of −2. By these runs that charge is never stable.", "O₂ is taken as no richer than at 1000 K and 1 bar, and all else is at 0 K. With the Fermi level less than 0.70 eV below the conduction-band bottom its energy is below zero, so it would form until it had pushed the Fermi level back."]}, "run_times": {"this_property": ["Our DFT code, r²SCAN single point (24 atoms, 18 k-points): 15 s on 4 vCPUs (AMD EPYC).", "Our DFT code, r²SCAN single point (24 atoms, 96 k-points): 14 s on 16 vCPUs (AMD EPYC).", "Our DFT code, r²SCAN single point with band energies, 4 runs (24 atoms, 18 k-points): from 8 s (bands at 15 k-points) to 21 s (bands at 74 k-points) on 16 vCPUs (AMD EPYC), summing to 54 s.", "Our DFT code, HSE06 single point with band energies (24 atoms, 18 k-points, bands at 2 k-points): 3.0 min on 16 vCPUs (AMD EPYC).", "Our DFT code, r²SCAN single point with band energies (24 atoms, 50 k-points, bands at 4 k-points): 27 s on 4 vCPUs (Intel Xeon Platinum 8175M).", "Our DFT code, r²SCAN DFPT Γ-point phonons, permittivity and Born charges with their ground state (24 atoms, 36 k-points, further k-points of its own for the field's response): 2.1 min on 16 vCPUs (Intel Xeon 6975P-C).", "pydefect, finite-size charge corrections, 19 runs: 2 to 4 s each on 4 vCPUs (AMD EPYC), summing to 51 s.", "Our DFT code, r²SCAN+rVV10 single point, 5 runs (48 atoms, 1 k-point): from 10 s (charged cell) to 75 s (spin-polarised, charged cell) on 4 vCPUs (Intel Xeon), summing to 3.2 min.", "Our DFT code, r²SCAN+rVV10 single point with band energies, 2 runs (24 atoms, 50 k-points): 31 s (bands at 4 k-points) and 70 s (bands at 12 k-points) on 4 vCPUs (Intel Xeon).", "Its runs, timed or not, include those on the perfect crystal, and any on an element, but not those behind its hull of competing phases."]}}